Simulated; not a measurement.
{"formula": "Sc", "space_group": "P6_3/mmc", "property": "magnetic ground state among collinear orders", "method": {"name": "r²SCAN", "program": "dft", "known_error": "On metals with no moment on V to Ni or in an f shell in our tests, it told rightly whether a magnet has a net moment or is an antiferromagnet in 4 of 7, gave moments to 7 of 18 that have no magnetic order, and made weak magnets' moments several times too large."}, "notes": ["The moments are spins alone, and a site's is that within a sphere whose radius is about 0.4 of its atom's shortest bond.", "r²SCAN can give a metal moments that are too large, or that the real one lacks, and can choose the wrong order."], "caution": "Some of these results are doubtful; see the notes after them.", "structure": {"cell": {"a": 3.287, "c": 5.333}, "sites": [["Sc", "2c", "1/3", "2/3", 0.25]], "relaxed_in": "r²SCAN", "starting_structure": "a measured one from the Crystallography Open Database"}, "values": {"magnetic_order": "ferromagnetic", "kind_of_order_is_decided_in_this_method": true, "net_moment_μB_per_formula_unit": 0.68, "magnetisation_T": 0.32, "site_moments_μB": {"Sc": 0.45}, "spin_polarisation_at_fermi_level_percent": -16, "list_of_orders": [{"order": "parallel spins", "energy_meV_per_magnetic_atom": 0}, {"order": "spins opposed in half of the Sc–Sc pairs at 3.27 Å", "energy_meV_per_magnetic_atom": 13.5}, {"order": "spins opposed in all of the Sc–Sc pairs at 3.27 Å (0.2 μB on Sc)", "energy_meV_per_magnetic_atom": 32}, {"order": "no moments", "energy_meV_per_magnetic_atom": 45}]}, "ground_state": {"method": "r²SCAN", "program": "dft", "energy_above_hull_meV_per_atom": 0}, "notes_on_the_results": {"notes": ["By their coarse meshes of k-points, the list's energies can be several meV off.", "The polarisation is averaged over about 0.1 eV, and is negative since it favours the minority spin.", "This is the lowest state found from eight collinear starts. The list's distances and energies, per Sc, are from rougher runs with fewer k-points, on the structure relaxed from parallel spins. With the two compared states relaxed and with the full k-points, the best other state lies 13.5 meV per Sc higher."]}}